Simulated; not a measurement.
{"formula": "BaS", "space_group": "Fm-3m", "property": "relaxed structure and ground state", "method": {"name": "LDA", "program": "dft", "in_general": "The crystal is relaxed with density functional theory in a plane-wave PAW code, using LDA, the local density approximation, with spin. DFT starts from a learned potential's guess (PET-MAD or PET-OMat) where that lies near the starting structure, and from the starting structure too where the guess goes far. A few collinear magnetic orders are tried wherever a moment survives, and the relaxation keeps the starting symmetry unless such an order lowers it. All this is at 0 K, for perfectly ordered crystals, without zero-point energy, spin–orbit coupling, a Hubbard U or long-range dispersion forces.", "caveats": ["Its PAW files were made for PBE, and in tests two programs' LDA formation energies typically differed by 0.01 eV per atom, and by 0.02 in oxides."]}, "values": {"volume_Å3_per_atom": 30.85, "density_g_per_cm3": 4.56, "formation_energy_eV_per_atom": -2.193, "band_gap_eV": 1.91, "least_direct_gap_eV": 1.98, "magnetic_order": "none"}, "structure": {"cell": {"a": 6.273}, "sites": [["Ba", "4a", 0, 0, 0], ["S", "4b", 0.5, 0.5, 0.5]], "relaxed_in": "LDA", "starting_structure": "a measured one from the Crystallography Open Database", "before_relaxation": {"space_group": "Fm-3m", "cell": {"a": 6.388}, "sites": [["Ba", "4a", 0, 0, 0], ["S", "4b", 0.5, 0.5, 0.5]]}}, "measured": ["Measured at an unlisted temperature: a = 6.388 Å (Wyckoff, Crystal Structures, volume 1, 1963; COD 9008600). The relaxed volume is 5.3% smaller."], "notes_on_the_results": {"notes": ["Relaxed BaS: space group Fm-3m, 2 atoms in the primitive cell, 30.85 Å³ per atom, 4.56 g/cm³", "Neighbours: Ba has 6 S at 3.14 Å [BaS₆ octahedron]. S has 6 Ba at 3.14 Å.", "Formation energy: −2.193 eV per atom, from bcc Ba (space group Im-3m) and orthorhombic S₈ (space group Fddd).", "Magnetism: no moments survive from a start with parallel spins.", "Band gap (LDA): 1.91 eV, indirect, from Γ to X. The least direct gap is 1.98 eV, at X."]}, "run_times": {"this_calculation": ["LDA single point, 2 runs (2 atoms): 3 s (5×5×5 k-mesh, spin-polarised) and 4 s (9×9×9 k-mesh) on 4 vCPUs (Intel Xeon).", "LDA relaxation (2 atoms, 5×5×5 k-mesh, 4 steps): 2 s on 4 vCPUs (Intel Xeon).", "LDA single point with band energies, 2 runs (2 atoms, 5×5×5 k-mesh): 3 s (bands at 46 k-points) and 4 s (bands at 6 k-points) on 4 vCPUs (Intel Xeon).", "Together these used 64 vCPU-seconds."]}}